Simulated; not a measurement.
{"formula": "Hf3Ru3SiP2", "space_group": "P-62m", "property": "orbital make-up of the electronic states", "method": {"name": "r²SCAN, with Löwdin's projections of the states", "program": "our DFT code", "known_error": "In our tests on 61 crystals, our DFT code and VASP agreed within 0.05 eV on a centre and 1 point on a share nine times in ten, but another choice of orbitals often changes a share by 10 to 60% of itself, and typically moves a centre by 0.1 eV, or by 0.3 for an early metal's d and 0.7 for a metal's p."}, "notes": ["Our DFT code projects the states on free atoms' orbitals, made orthogonal by Löwdin's method, and our own script averages over energy, so counts and shares are approximate.", "A shell's centre is the mean energy of the middle 80% of its filled states, over all its element's atoms, and its marks are the means around their 10% and 90% points. Its count includes its share of the bonds, so a formally empty shell has one too.", "Energies are from the Fermi level, and states are counted down to −12 eV, or −17 for Hf 5d, Si 3p and P 3p. A shell may have gaps between its marks, so its centre is a mean and needn't be a level. Weight in a distant band can pull a mark far out, and the centre too.", "Densities of states are of both spins, and are converged to about 5%, except beside narrow peaks and in dips. Those at the Fermi level are averaged over about 0.1 eV, so beside a steep edge they take in its tail.", "The rest of the states lies in shells that aren't named, such as most elements' outer s, or in no orbital, as between the atoms. Most metals' empty p shells aren't projected on, so their neighbours' counts and shares take in part of that weight.", "These states are calculated without spin–orbit coupling, which would split Hf 5d."], "values": {"filled_shells": {"Hf 5d": {"electrons_per_atom": 3.1, "centre_eV": -3.51, "lower_mark_eV": -8.4, "upper_mark_eV": -0.8}, "Ru 4d": {"electrons_per_atom": 7.4, "centre_eV": -3.05, "lower_mark_eV": -5.7, "upper_mark_eV": -1.1}, "Si 3p": {"electrons_per_atom": 2.8, "centre_eV": -4.43, "lower_mark_eV": -6.5, "upper_mark_eV": -1.4}, "P 3p": {"electrons_per_atom": 3.6, "centre_eV": -5.26, "lower_mark_eV": -7.0, "upper_mark_eV": -2.3}}, "states_at_the_fermi_level_per_eV_per_atom": 0.45, "mean_states_per_eV_per_atom_in_ranges_from_the_fermi_level": {"−1.5 to 0 eV": 0.42, "−0.3 to 0 eV": 0.34, "0 to 0.3 eV": 0.47, "0 to 1.5 eV": 0.51}, "shares_at_the_fermi_level_percent": {"Hf 5d": 43, "Ru 4d": 39, "Si 3p": 6, "P 3p": 4, "the rest": 8}, "states_at_the_fermi_level_per_eV_per_atom_of_its_element": {"Hf 5d": 0.58, "Ru 4d": 0.52, "Si 3p": 0.25, "P 3p": 0.084}}, "structure": {"cell": {"a": 6.437, "c": 3.779}, "sites": [["Hf", "3f", 0.4235, 0, 0], ["Ru", "3g", 0.752, 0, 0.5], ["Si", "1a", 0, 0, 0], ["P", "2d", "1/3", "2/3", 0.5]], "relaxed_in": "r²SCAN", "starting_structure": "a calculated one, made by putting other elements into a structure from the Materials Project or the Crystallography Open Database and relaxing it with the learned potential PET-OMat"}, "ground_state": {"method": "r²SCAN", "program": "our DFT code", "energy_above_hull_meV_per_atom": 0, "magnetic_order": "none"}, "notes_on_the_results": {"notes": ["Within 1.5 eV of the Fermi level the density of states, per eV and atom and averaged over about 0.1 eV, is highest (0.92) at the lower end of that range. Within 1.5 eV of the Fermi level it is lowest (0.30) at −0.25 eV."]}, "run_times": {"this_property": ["Our DFT code, r²SCAN single point with density of states (9 atoms, 441 k-points, 2,448-point k-mesh for the density of states): 36 s on 16 vCPUs (AMD EPYC)."]}}